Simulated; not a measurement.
{"material": "an amorphous solid of 80.0% TeO₂, 20.0% Li₂O by moles", "nominal_atomic_percent": {"Li": 13.33, "O": 60.0, "Te": 26.67}, "how_its_cells_were_made": "The learned potential PET-MAD-S 1.6 cooled 6 melts of about 100 atoms (starting temperature 3200 to 3800 K) at 88 to 100 K/ps, with its pressure corrected to DFT's, to 45% of their starting temperature, and then to 300 K in a few ps. VASP, in r²SCAN+rVV10 without spin, then relaxed each glass's atoms and volume at 0 K. Springs kept the hot anions from pairing. So fast a quench leaves more disorder than a real glass has, and the composition may really crystallise or unmix.", "cell": "Number 4 of 6. One cell's values scatter about the glass's.", "atoms_in_the_cell": {"Li": 14, "O": 61, "Te": 27}, "structure": {"method": "A learned potential's quench, last relaxed in r²SCAN+rVV10 by our DFT code.", "cubic_cell_side_angstrom": 11.422, "positions_angstrom": {"Li": [[8.25, 10.91, 6.19], [11.01, 2.5, 10.29], [0.5, 5.89, 5.81], [7.78, 11.0, 3.53], [1.86, 0.8, 0.44], [3.91, 7.9, 0.97], [10.64, 5.83, 1.2], [2.09, 0.78, 5.6], [9.88, 11.27, 0.47], [2.9, 6.98, 5.8], [3.51, 10.12, 10.75], [8.15, 6.46, 0.1], [10.82, 11.26, 3.22], [1.66, 1.88, 8.35]], "O": [[7.36, 6.14, 7.26], [9.01, 5.42, 9.8], [9.55, 10.36, 4.71], [9.86, 5.91, 6.0], [0.84, 2.55, 0.51], [0.66, 10.01, 2.39], [4.0, 4.96, 3.35], [4.3, 3.52, 6.2], [4.73, 10.67, 2.77], [2.72, 9.56, 1.03], [5.0, 11.41, 11.38], [4.44, 7.52, 8.48], [10.36, 1.23, 2.07], [3.58, 6.6, 10.66], [0.02, 4.28, 4.75], [11.3, 1.08, 8.98], [9.69, 3.35, 8.33], [9.02, 3.12, 5.5], [3.82, 3.46, 9.44], [6.39, 4.73, 5.08], [0.44, 10.95, 11.2], [1.94, 10.91, 6.96], [4.15, 9.76, 5.66], [6.48, 3.42, 7.34], [6.67, 10.96, 5.07], [1.43, 6.96, 4.57], [2.37, 8.98, 9.7], [4.9, 1.02, 7.42], [8.3, 1.12, 7.17], [4.76, 6.56, 5.51], [3.34, 2.09, 0.01], [0.07, 6.04, 10.85], [0.51, 0.11, 4.78], [7.9, 7.13, 4.51], [9.14, 2.81, 10.97], [7.06, 10.47, 9.78], [3.3, 7.62, 2.71], [8.97, 6.73, 1.72], [3.04, 0.51, 9.4], [6.82, 8.74, 6.46], [7.69, 9.27, 2.66], [7.89, 8.16, 10.68], [7.07, 4.87, 11.07], [2.42, 8.3, 7.16], [1.75, 2.37, 6.55], [6.54, 4.45, 2.44], [2.56, 0.55, 2.38], [0.53, 7.3, 1.93], [10.5, 4.09, 2.11], [4.15, 1.36, 4.57], [9.72, 10.36, 9.94], [10.4, 10.57, 7.25], [10.21, 7.8, 9.01], [5.6, 6.56, 0.81], [8.01, 0.39, 0.6], [2.18, 5.24, 6.61], [1.14, 3.4, 9.49], [5.08, 8.84, 10.92], [6.72, 1.14, 2.85], [10.0, 9.32, 1.17], [6.3, 2.55, 0.48]], "Te": [[8.45, 9.13, 9.22], [5.54, 5.92, 3.77], [10.75, 5.98, 9.18], [5.44, 7.09, 10.27], [7.83, 2.04, 1.51], [0.18, 2.62, 2.3], [9.64, 4.64, 4.53], [3.44, 9.97, 7.47], [0.1, 10.69, 9.19], [2.38, 3.72, 10.8], [6.5, 10.29, 0.19], [4.5, 1.58, 9.85], [2.64, 10.09, 2.85], [5.61, 4.5, 0.82], [5.88, 9.31, 4.88], [5.74, 2.02, 6.13], [2.59, 7.3, 8.93], [9.23, 8.25, 2.74], [4.57, 1.16, 2.74], [2.43, 3.74, 5.53], [11.2, 10.03, 5.6], [8.4, 7.39, 6.28], [8.14, 3.66, 9.68], [5.61, 5.16, 6.85], [0.48, 9.04, 0.72], [9.87, 2.03, 6.96], [1.94, 6.36, 2.9]]}}, "density": {"method": "The volume that VASP's r²SCAN+rVV10 gave after the learned potential's quench.", "known_error": "It was 4% from the measured density (root mean square) in 45 oxide glasses and dense films.", "g_per_cm3": 5.04}, "thermal_conductivity": {"method": "Calculated by the harmonic theory of Allen and Feldman, in r²SCAN+rVV10 without spin, by our plane-wave PAW DFT code. That relaxed the cell's atoms again at its volume, to 0.003 eV/Å, and found its force constants by perturbation theory, at 500 eV and Γ. They were interpolated to 4×4×4 wavevectors, with the long-ranged forces of the Born charges. A mode's diffusivity sums its couplings to the others by the heat flux, and we gave that sum's delta function a Gaussian's standard deviation of 0.98 meV, which is four spacings of the lower half of the modes. The modes have Bose–Einstein statistics, and the structure is frozen at every temperature. Anharmonicity, the long free paths of sound waves, any electrons' heat and a film's interfaces are left out.", "known_error": "It usually reads low, and it failed its check on films. For about 55 bulk oxide glasses at room temperature, it gave a median 0.8 of the measured value, and 0.65 to 1.1 for eight in ten. About a quarter of those were measured as diffusivities, which we multiplied by our own heat capacities. For 19 oxide and nitride films the median was 0.8 too, but that range was 0.5 to 1.6, and it predicted the changes between one laboratory's films no better than assuming none. In–Zn and In–Ga–Zn oxides read 0.45 to 0.75, and no oxide of Hf or Zr could be checked. Other temperatures are nearly unchecked, and the cold values can be much lower still, as Si₃N₄'s was at 100 K.", "at_300_k_w_per_m_k": 0.523, "along_x_y_and_z_at_300_k_w_per_m_k": [0.508, 0.56, 0.502], "by_temperature_w_per_m_k": {"100 K": 0.294, "150 K": 0.384, "200 K": 0.447, "250 K": 0.492, "300 K": 0.523, "400 K": 0.563, "500 K": 0.585, "600 K": 0.598}}, "dielectric_response": {"method": "Perturbation theory in r²SCAN+rVV10 by our DFT code, on a shifted 2×2×2 mesh, with the ions' part from the harmonic modes at Γ. One soft mode can dominate that part in a cell.", "known_error": "These weren't themselves checked against measurements. In 356 oxide cells both constants were a median 2% above those of a method in VASP, whose static constant erred by about 25% against measured oxides. That one was 1.6 to 1.8 times too high for five of nine films with much La or Zr, and only 0.4 to 0.6 of the four highest measured constants, those of Nb₂O₅, SrTa₂O₆, LaLuO₃ and a bismuth borate.", "electronic_dielectric_constant": 4.14, "static_dielectric_constant": 21.7, "mean_born_charges_e": {"Li": 1.13, "O": -2.02, "Te": 3.97}}, "run_times": ["r²SCAN+rVV10 relaxation, perturbation theory with a field and Allen–Feldman sums in our DFT code (102 atoms): 665 s on 16 vCPUs (AMD EPYC)."]}